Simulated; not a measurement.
{"material": "Ni(111) on B-ended Mo₂B(001) (CuAl₂ structure)", "family": "metal films on ceramics with which they would react", "design": {"metal": "Ni(111)", "substrate": "Mo2B(001):B"}, "interface": "Ni(111) on B-ended Mo₂B(001) (CuAl₂ structure)", "metal_structure": "fcc", "model": "A clean film on a clean face, at 0 K. It is strained to a common cell with at least six of its atoms to a layer, and never to a smaller one or a multiple of that, even where the two lattices match, so it usually meets the face at many different sites. The work of adhesion is the work to part them, or twice the metal's surface energy if that is less. The contact angle follows from it by the Young–Dupré equation.", "method": "r²SCAN+rVV10 with PAW at 450 eV, in the DFT code. The learned potential PET-MAD searched for the face's reconstruction and the film's placing, and DFT relaxed the lowest that it found, with the ceramic's lower half held and the film's outer layers rigid. There is no dipole correction. Each material's crystal and surface energy, and an insulator's band edges, were calculated once beforehand, and aren't among this design's timed runs.", "check_against_measurements": {"summary": "This method failed its check. On 45 pairs that would react, changes in the work of adhesion were 1.3 J/m² from those of liquid drops, mostly read at second hand, where 0.45 was allowed and predicting none gives 0.94. Under half of the large changes had the right sign. The drops' works were divided by 0.78, for temperature. A real drop lies on the products of its reaction, while this film lies on the unreacted crystal. The angle was not scored, and the height and any barrier are unchecked.", "properties": {}}, "warnings": ["This face's ending names its highest atoms, or an ionic crystal's highest cation, which needn't make up its whole outer plane.", "The pair was screened for reactions by a potential with no spin, which can miss this metal's."], "work_of_adhesion_J_per_m2": 4.63, "work_to_part_J_per_m2": 4.63, "work_to_part_before_sides_relax_J_per_m2": 5.1, "work_to_part_by_PET_MAD_J_per_m2": 4.41, "given_back_as_sides_relax_J_per_m2": {"film": 0.2, "ceramic": 0.27}, "contact_angle_degrees": 29, "metal_surface_energy_J_per_m2": 2.47, "ceramic_surface_energy_mean_of_both_faces_J_per_m2": 3.36, "first_layer_above_highest_ceramic_atom_angstrom": 1.43, "first_layer_to_nearest_ceramic_atom": {"Ni–Mo": {"least_angstrom": 2.49, "mean_angstrom": 2.61, "film_atoms": 23, "film_atoms_near_the_least": 23, "near_means_within_angstrom": 0.35}, "Ni–B": {"least_angstrom": 1.87, "mean_angstrom": 2.12, "film_atoms": 23, "film_atoms_near_the_least": 20, "near_means_within_angstrom": 0.35}}, "in_the_top_angstrom_of_a_cell_of_the_bare_face": "2 B and 4 Mo", "area_angstrom2": 122.3, "film_principal_strains": [0.0578, -0.0336], "angle_as_laid_between_film_shortest_in_plane_bond_and_face_shortest_repeat_degrees": 11.3, "k_mesh": [3, 3, 1], "crystals": ["Mo₂B is indexed in I4/mcm, with a = 5.530 Å, c = 4.740 Å, as DFT relaxed it. It started from the Crystallography Open Database's entry 1511240, which PET-MAD relaxed first."], "structure_relaxed_by_PET_MAD": {"cell_angstrom": [[11.06, 0.0, 0.0], [0.0, 11.06, 0.0], [0.0, 0.0, 26.342]], "elements": ["Mo", "Mo", "Mo", "Mo", "Mo", "Mo", "Mo", "Mo", "Mo", "Mo", "Mo", "Mo", "Mo", "Mo", "Mo", "Mo", "B", "B", "B", "B", "B", "B", "B", "B", "Mo", "Mo", "Mo", "Mo", "Mo", "Mo", "Mo", "Mo", "Mo", "Mo", "Mo", "Mo", "Mo", "Mo", "Mo", "Mo", "B", "B", "B", "B", "B", "B", "B", "B", "Mo", "Mo", "Mo", "Mo", "Mo", "Mo", "Mo", "Mo", "Mo", "Mo", "Mo", "Mo", "Mo", "Mo", "Mo", "Mo", "B", "B", "B", "B", "B", "B", "B", "B", "Mo", "Mo", "Mo", "Mo", "Mo", "Mo", "Mo", "Mo", "Mo", "Mo", "Mo", "Mo", "Mo", "Mo", "Mo", "Mo", "B", "B", "B", "B", "B", "B", "B", "B", "Ni", "Ni", "Ni", "Ni", "Ni", "Ni", "Ni", "Ni", "Ni", "Ni", "Ni", "Ni", "Ni", "Ni", "Ni", "Ni", "Ni", "Ni", "Ni", "Ni", "Ni", "Ni", "Ni", "Ni", "Ni", "Ni", "Ni", "Ni", "Ni", "Ni", "Ni", "Ni", "Ni", "Ni", "Ni", "Ni", "Ni", "Ni", "Ni", "Ni", "Ni", "Ni", "Ni", "Ni", "Ni", "Ni", "Ni", "Ni", "Ni", "Ni", "Ni", "Ni", "Ni", "Ni", "Ni", "Ni", "Ni", "Ni", "Ni", "Ni", "Ni", "Ni", "Ni", "Ni", "Ni", "Ni", "Ni", "Ni", "Ni", "Ni", "Ni", "Ni", "Ni", "Ni", "Ni", "Ni", "Ni", "Ni", "Ni", "Ni", "Ni", "Ni", "Ni", "Ni", "Ni", "Ni", "Ni", "Ni", "Ni", "Ni", "Ni", "Ni"], "positions_angstrom": [[3.636, 0.998, 5.507], [3.636, 6.528, 5.507], [9.166, 0.998, 5.507], [9.166, 6.528, 5.507], [0.992, 1.898, 5.504], [0.992, 7.428, 5.504], [6.522, 1.898, 5.504], [6.522, 7.428, 5.504], [1.894, 4.54, 5.502], [1.894, 10.07, 5.502], [7.424, 4.54, 5.502], [7.424, 10.07, 5.502], [4.539, 3.633, 5.5], [4.539, 9.163, 5.5], [10.069, 3.633, 5.5], [10.069, 9.163, 5.5], [2.765, 2.768, 6.698], [2.765, 8.298, 6.698], [8.295, 2.768, 6.698], [8.295, 8.298, 6.698], [-0.0, 11.059, 6.406], [-0.0, 5.529, 6.406], [5.53, 11.059, 6.406], [5.53, 5.529, 6.406], [0.936, 3.733, 7.783], [0.936, 9.263, 7.783], [6.466, 3.733, 7.783], [6.466, 9.263, 7.783], [3.732, 4.594, 7.783], [3.732, 10.124, 7.783], [9.263, 4.594, 7.783], [9.263, 10.124, 7.783], [4.595, 1.799, 7.784], [4.595, 7.329, 7.784], [10.125, 1.799, 7.784], [10.125, 7.329, 7.784], [1.799, 0.935, 7.784], [1.799, 6.465, 7.784], [7.329, 0.935, 7.784], [7.329, 6.465, 7.784], [2.765, 2.765, 8.983], [2.765, 8.295, 8.983], [8.295, 2.765, 8.983], [8.295, 8.295, 8.983], [0.0, 0.0, 8.982], [0.0, 5.53, 8.982], [5.53, 0.0, 8.982], [5.53, 5.53, 8.982], [3.688, 0.938, 10.2], [3.709, 6.474, 10.235], [9.215, 0.955, 10.135], [9.247, 6.454, 10.212], [0.942, 1.859, 10.207], [0.964, 7.352, 10.221], [6.441, 1.838, 10.149], [6.479, 7.327, 10.21], [1.821, 4.585, 10.237], [1.841, 10.119, 10.202], [7.338, 4.604, 10.217], [7.37, 10.101, 10.142], [4.565, 3.71, 10.224], [4.589, 9.203, 10.207], [10.11, 3.733, 10.204], [10.145, 9.222, 10.147], [-0.026, 0.04, 11.331], [0.009, 5.524, 11.509], [5.554, -0.046, 11.344], [5.52, 5.53, 11.519], [2.76, 2.712, 11.504], [2.772, 8.344, 11.503], [8.269, 2.809, 11.393], [8.318, 8.248, 11.397], [0.93, 3.709, 12.637], [0.905, 9.344, 12.57], [6.406, 3.624, 12.502], [6.478, 9.141, 12.468], [3.659, 4.546, 12.588], [3.764, 10.16, 12.577], [9.214, 4.595, 12.648], [9.195, 10.173, 12.391], [4.625, 1.721, 12.57], [4.596, 7.345, 12.643], [10.109, 1.916, 12.451], [10.192, 7.436, 12.489], [1.767, 0.894, 12.571], [1.874, 6.504, 12.576], [7.402, 0.878, 12.382], [7.378, 6.46, 12.653], [2.792, 2.654, 13.42], [2.729, 8.392, 13.416], [8.194, 2.655, 13.281], [8.404, 8.384, 13.279], [-0.207, 0.109, 13.398], [0.02, 5.637, 13.425], [5.735, -0.092, 13.394], [5.507, 5.415, 13.443], [8.27, 5.52, 14.913], [10.195, 6.794, 14.912], [9.83, 9.218, 14.66], [9.261, 11.756, 14.63], [8.789, 3.147, 14.974], [12.562, 5.856, 14.934], [12.138, 8.192, 14.782], [11.79, 10.671, 14.947], [11.327, 13.067, 14.714], [10.714, 4.376, 14.887], [14.468, 7.4, 14.945], [13.96, 9.807, 14.902], [13.647, 12.284, 14.911], [13.139, 3.622, 14.956], [16.927, 6.658, 14.906], [16.291, 9.014, 14.726], [15.819, 11.406, 14.946], [15.472, 13.886, 14.804], [15.058, 5.172, 14.954], [7.762, 7.935, 14.97], [7.288, 10.363, 14.643], [17.794, 12.866, 14.644], [17.415, 4.228, 14.932], [7.761, 4.117, 16.902], [9.695, 5.511, 16.893], [9.222, 7.954, 16.862], [8.717, 10.336, 16.729], [8.245, 12.734, 16.8], [12.075, 4.583, 16.923], [11.6, 6.995, 16.884], [11.128, 9.38, 16.835], [10.629, 11.78, 16.814], [10.207, 3.086, 16.877], [13.983, 6.056, 16.909], [13.499, 8.464, 16.897], [13.075, 10.88, 16.914], [12.561, 13.255, 16.872], [16.422, 5.123, 16.924], [15.907, 7.531, 16.88], [15.436, 9.923, 16.868], [14.98, 12.362, 16.923], [14.512, 3.675, 16.903], [7.278, 6.539, 16.905], [17.807, 8.97, 16.832], [17.391, 11.349, 16.803], [16.911, 13.744, 16.814], [7.255, 2.743, 18.84], [9.179, 4.186, 18.84], [8.698, 6.59, 18.84], [8.217, 8.994, 18.84], [7.736, 11.399, 18.84], [11.583, 3.224, 18.84], [11.102, 5.628, 18.84], [10.622, 8.033, 18.84], [10.141, 10.437, 18.84], [9.66, 12.841, 18.84], [13.507, 4.666, 18.84], [13.026, 7.071, 18.84], [12.545, 9.475, 18.84], [12.064, 11.88, 18.84], [15.911, 3.705, 18.84], [15.43, 6.109, 18.84], [14.95, 8.514, 18.84], [14.469, 10.918, 18.84], [13.988, 13.322, 18.84], [17.835, 5.147, 18.84], [17.354, 7.552, 18.84], [16.873, 9.956, 18.84], [16.392, 12.36, 18.84], [8.217, 5.308, 20.842], [10.141, 6.75, 20.842], [9.66, 9.155, 20.842], [9.179, 11.559, 20.842], [8.698, 2.903, 20.842], [12.545, 5.788, 20.842], [12.064, 8.193, 20.842], [11.583, 10.597, 20.842], [11.102, 13.002, 20.842], [10.622, 4.346, 20.842], [14.469, 7.231, 20.842], [13.988, 9.636, 20.842], [13.507, 12.04, 20.842], [13.026, 3.384, 20.842], [16.873, 6.269, 20.842], [16.392, 8.674, 20.842], [15.911, 11.078, 20.842], [15.43, 13.482, 20.842], [14.95, 4.827, 20.842], [7.736, 7.712, 20.842], [7.256, 10.116, 20.842], [17.835, 12.521, 20.842], [17.354, 3.865, 20.842]]}, "structure_relaxed_by_DFT": {"cell_angstrom": [[11.06, 0.0, 0.0], [0.0, 11.06, 0.0], [0.0, 0.0, 26.342]], "elements": ["Mo", "Mo", "Mo", "Mo", "Mo", "Mo", "Mo", "Mo", "Mo", "Mo", "Mo", "Mo", "Mo", "Mo", "Mo", "Mo", "B", "B", "B", "B", "B", "B", "B", "B", "Mo", "Mo", "Mo", "Mo", "Mo", "Mo", "Mo", "Mo", "Mo", "Mo", "Mo", "Mo", "Mo", "Mo", "Mo", "Mo", "B", "B", "B", "B", "B", "B", "B", "B", "Mo", "Mo", "Mo", "Mo", "Mo", "Mo", "Mo", "Mo", "Mo", "Mo", "Mo", "Mo", "Mo", "Mo", "Mo", "Mo", "B", "B", "B", "B", "B", "B", "B", "B", "Mo", "Mo", "Mo", "Mo", "Mo", "Mo", "Mo", "Mo", "Mo", "Mo", "Mo", "Mo", "Mo", "Mo", "Mo", "Mo", "B", "B", "B", "B", "B", "B", "B", "B", "Ni", "Ni", "Ni", "Ni", "Ni", "Ni", "Ni", "Ni", "Ni", "Ni", "Ni", "Ni", "Ni", "Ni", "Ni", "Ni", "Ni", "Ni", "Ni", "Ni", "Ni", "Ni", "Ni", "Ni", "Ni", "Ni", "Ni", "Ni", "Ni", "Ni", "Ni", "Ni", "Ni", "Ni", "Ni", "Ni", "Ni", "Ni", "Ni", "Ni", "Ni", "Ni", "Ni", "Ni", "Ni", "Ni", "Ni", "Ni", "Ni", "Ni", "Ni", "Ni", "Ni", "Ni", "Ni", "Ni", "Ni", "Ni", "Ni", "Ni", "Ni", "Ni", "Ni", "Ni", "Ni", "Ni", "Ni", "Ni", "Ni", "Ni", "Ni", "Ni", "Ni", "Ni", "Ni", "Ni", "Ni", "Ni", "Ni", "Ni", "Ni", "Ni", "Ni", "Ni", "Ni", "Ni", "Ni", "Ni", "Ni", "Ni", "Ni", "Ni"], "positions_angstrom": [[3.636, 0.998, 5.507], [3.636, 6.528, 5.507], [9.166, 0.998, 5.507], [9.166, 6.528, 5.507], [0.992, 1.898, 5.504], [0.992, 7.428, 5.504], [6.522, 1.898, 5.504], [6.522, 7.428, 5.504], [1.894, 4.54, 5.502], [1.894, 10.07, 5.502], [7.424, 4.54, 5.502], [7.424, 10.07, 5.502], [4.539, 3.633, 5.5], [4.539, 9.163, 5.5], [10.069, 3.633, 5.5], [10.069, 9.163, 5.5], [2.765, 2.768, 6.698], [2.765, 8.298, 6.698], [8.295, 2.768, 6.698], [8.295, 8.298, 6.698], [-0.0, 11.059, 6.406], [-0.0, 5.529, 6.406], [5.53, 11.059, 6.406], [5.53, 5.529, 6.406], [0.936, 3.733, 7.783], [0.936, 9.263, 7.783], [6.466, 3.733, 7.783], [6.466, 9.263, 7.783], [3.732, 4.594, 7.783], [3.732, 10.124, 7.783], [9.263, 4.594, 7.783], [9.263, 10.124, 7.783], [4.595, 1.799, 7.784], [4.595, 7.329, 7.784], [10.125, 1.799, 7.784], [10.125, 7.329, 7.784], [1.799, 0.935, 7.784], [1.799, 6.465, 7.784], [7.329, 0.935, 7.784], [7.329, 6.465, 7.784], [2.765, 2.765, 8.983], [2.765, 8.295, 8.983], [8.295, 2.765, 8.983], [8.295, 8.295, 8.983], [0.0, 0.0, 8.982], [0.0, 5.53, 8.982], [5.53, 0.0, 8.982], [5.53, 5.53, 8.982], [3.697, 0.94, 10.177], [3.722, 6.472, 10.202], [9.222, 0.961, 10.121], [9.246, 6.457, 10.178], [0.946, 1.855, 10.179], [0.957, 7.346, 10.19], [6.447, 1.83, 10.134], [6.481, 7.318, 10.184], [1.807, 4.584, 10.202], [1.832, 10.115, 10.178], [7.342, 4.598, 10.18], [7.365, 10.093, 10.121], [4.571, 3.712, 10.192], [4.582, 9.201, 10.179], [10.106, 3.738, 10.183], [10.139, 9.228, 10.134], [-0.022, 0.047, 11.305], [0.001, 5.521, 11.48], [5.548, -0.054, 11.307], [5.525, 5.527, 11.484], [2.76, 2.716, 11.471], [2.768, 8.337, 11.473], [8.263, 2.804, 11.365], [8.322, 8.251, 11.369], [0.942, 3.712, 12.622], [0.9, 9.337, 12.553], [6.398, 3.612, 12.493], [6.476, 9.135, 12.452], [3.658, 4.554, 12.55], [3.758, 10.149, 12.559], [9.203, 4.594, 12.632], [9.197, 10.18, 12.398], [4.627, 1.722, 12.551], [4.588, 7.335, 12.621], [10.106, 1.918, 12.446], [10.194, 7.439, 12.484], [1.772, 0.901, 12.556], [1.87, 6.495, 12.548], [7.399, 0.862, 12.384], [7.381, 6.452, 12.626], [2.81, 2.656, 13.411], [2.715, 8.386, 13.402], [8.194, 2.648, 13.257], [8.391, 8.386, 13.255], [-0.2, 0.128, 13.4], [0.025, 5.626, 13.418], [5.729, -0.112, 13.393], [5.498, 5.418, 13.427], [8.26, 5.516, 14.904], [10.207, 6.782, 14.911], [9.842, 9.21, 14.679], [9.247, 11.743, 14.672], [8.764, 3.138, 14.966], [12.568, 5.85, 14.932], [12.144, 8.197, 14.808], [11.784, 10.66, 14.953], [11.312, 13.05, 14.73], [10.716, 4.358, 14.884], [14.472, 7.394, 14.94], [13.961, 9.799, 14.904], [13.636, 12.264, 14.913], [13.135, 3.597, 14.958], [16.922, 6.649, 14.903], [16.301, 9.003, 14.737], [15.81, 11.373, 14.948], [15.465, 13.844, 14.836], [15.047, 5.148, 14.948], [7.77, 7.931, 14.96], [7.297, 10.356, 14.672], [17.78, 12.847, 14.668], [17.398, 4.213, 14.931], [7.762, 4.126, 16.907], [9.694, 5.509, 16.891], [9.229, 7.95, 16.868], [8.728, 10.34, 16.75], [8.241, 12.744, 16.816], [12.074, 4.58, 16.923], [11.602, 6.982, 16.89], [11.136, 9.376, 16.85], [10.64, 11.785, 16.828], [10.205, 3.088, 16.877], [13.983, 6.056, 16.914], [13.502, 8.455, 16.907], [13.082, 10.878, 16.92], [12.57, 13.258, 16.88], [16.425, 5.13, 16.93], [15.908, 7.529, 16.884], [15.433, 9.917, 16.877], [14.988, 12.362, 16.926], [14.513, 3.684, 16.913], [7.287, 6.538, 16.907], [17.81, 8.966, 16.836], [17.393, 11.347, 16.813], [16.912, 13.761, 16.836], [7.266, 2.764, 18.853], [9.19, 4.207, 18.853], [8.709, 6.611, 18.853], [8.228, 9.015, 18.853], [7.747, 11.42, 18.853], [11.594, 3.245, 18.853], [11.113, 5.649, 18.853], [10.632, 8.054, 18.853], [10.152, 10.458, 18.853], [9.671, 12.862, 18.853], [13.518, 4.688, 18.853], [13.037, 7.092, 18.853], [12.556, 9.496, 18.853], [12.075, 11.901, 18.853], [15.922, 3.726, 18.853], [15.441, 6.13, 18.853], [14.96, 8.534, 18.853], [14.479, 10.939, 18.853], [13.998, 13.343, 18.853], [17.846, 5.168, 18.853], [17.365, 7.573, 18.853], [16.884, 9.977, 18.853], [16.403, 12.382, 18.853], [8.228, 5.329, 20.854], [10.152, 6.771, 20.854], [9.671, 9.176, 20.854], [9.19, 11.58, 20.854], [8.709, 2.924, 20.854], [12.556, 5.81, 20.854], [12.075, 8.214, 20.854], [11.594, 10.618, 20.854], [11.113, 13.023, 20.854], [10.632, 4.367, 20.854], [14.479, 7.252, 20.854], [13.999, 9.656, 20.854], [13.518, 12.061, 20.854], [13.037, 3.405, 20.854], [16.884, 6.29, 20.854], [16.403, 8.695, 20.854], [15.922, 11.099, 20.854], [15.441, 13.504, 20.854], [14.96, 4.848, 20.854], [7.747, 7.733, 20.854], [7.266, 10.137, 20.854], [17.846, 12.542, 20.854], [17.365, 3.886, 20.854]]}, "notes_on_the_results": {"warnings": ["By PET-MAD's energies of known phases, these two would react, by 0.13 eV an atom. This is their contact before any new phase has grown."]}, "run_times": ["search of a film's placings with PET-MAD (188 atoms): 220 s on 16 vCPUs (AMD EPYC).", "r²SCAN+rVV10 relaxation of a slab (188 atoms): 1,046 s on 60 vCPUs (AMD EPYC).", "r²SCAN+rVV10 relaxation of a slab, 4 runs (92 to 96 atoms): 139 to 2,859 s each on 16 vCPUs (AMD EPYC, Intel Xeon)."]}